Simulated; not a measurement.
{"formula": "SrCaCuGeSi2", "space_group": "Fmmm", "property": "surface energy and work function", "of": {"face": "(0 0 1)", "termination": "half a plane of Ca, with Ge at 1.12 Å beneath it as cut"}, "method": {"name": "r²SCAN on a slab", "program": "dft", "known_error": "In our r²SCAN tests, work functions were 0.2 eV too low on average and up to 0.7 (37 faces of 16 crystals), and five elements' mean surface energies within 21% of measurement; compounds' are untested."}, "notes": ["The surface stress is rough: in our test on one face of a metal, it went from 0.8 to 1.9 N/m with the mesh and the thickness.", "The cut leaves half of one plane on each side, and a face that ends in a whole plane can have very different values.", "The cut breaks 10.8 Ca–Cu (3.29 Å), 10.8 Ca–Ge (3.25 Å), 10.8 Ca–Si (3.26 Å) and 5.4 Cu–Ge (2.35 Å) bonds per nm², for the two new faces together.", "The slab is bare and stoichiometric. A learned potential (PET-OMat) chose its cut and starting positions, from which r²SCAN relaxed it. A reconstruction may have been missed, and no other thickness was tried."], "caution": "Some of these results are doubtful; see the notes after them.", "structure": {"cell": {"a": 8.208, "b": 9.044, "c": 14.129}, "sites": [["Sr", "8h", 0, 0.245, 0], ["Ca", "8f", 0.25, 0.25, 0.25], ["Cu", "8i", 0, 0, 0.3366], ["Ge", "8i", 0, 0, 0.1706], ["Si", "16n", 0.2443, 0, 0.416]], "relaxed_in": "r²SCAN", "starting_structure": "a calculated one from the Open Quantum Materials Database", "slab": {"atoms": 48, "thickness_A": 14.1, "surface_cell": {"a": 8.21, "b": 9.04, "gamma": 90.0}}}, "values": {"surface_energy_J_per_m2": 1.24, "work_function_eV": 2.76, "tensile_surface_stress_averaged_over_directions_N_per_m": -0.8, "outer_atoms_move_out_from_slab_middle_A": {"Ca": -0.32}}, "ground_state": {"method": "r²SCAN", "program": "dft", "energy_above_hull_meV_per_atom": 14, "magnetic_order": "none"}, "notes_on_the_results": {"notes": ["Those differ slightly, which adds to the error of any difference between the runs, and can by itself fail a check.", "Another cut of this face gives 1.28 J/m², as the mean of its two sides."]}, "run_times": {"this_property": ["The learned potential PET-OMat, first guess at the structure, which DFT may not use (12 atoms): 13 s on 4 vCPUs (AMD EPYC).", "The learned potential PET-OMat, screening and relaxations of candidate slabs, 3 runs (at most 112 atoms): from 26 s (1 face) to 2.4 min (13 faces) on 16 vCPUs (Intel Xeon), summing to 3.4 min.", "r²SCAN relaxation in a fixed cell, 6 runs (cell with vacuum): from 33 s (24 atoms, 36 k-points, 5 steps) to 3.3 min (48 atoms, 20 k-points, 7 steps) on 16 vCPUs, summing to 7.3 min.", "r²SCAN single point, 9 runs: from 19 s (12 atoms, 735 k-points) to 71 s (48 atoms, 42 k-points, cell with vacuum) on 16 vCPUs, summing to 6.0 min.", "r²SCAN single point (36 atoms, 49 k-points, cell with vacuum): 2.5 min on 16 vCPUs (Intel Xeon).", "Together these used 5.1 vCPU-hours.", "These runs were for 6 cuts of its faces together."]}}